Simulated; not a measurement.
{"material": "amorphous SiO₂/largely crystalline HfO₂ with an oxide layer of 75% Sr and 25% Ca", "family": "dipole layers between amorphous silica and largely crystalline hafnia", "design": {"dopant": "Sr", "codopant": "Ca", "share": 25}, "added_cations_1e14_per_cm2": {"Ca": 1.81, "Sr": 5.44}, "method": "Learned potentials made this structure. NEP89 quenched the two films, and PET-MAD relaxed them, and then, with every mass set to 25 u, melted the middle of the stack at 5000 K, held it at 3200 K for 4.5 ps, cooled it to 1400 K in 9 ps and then to 100 K, and relaxed it. r²SCAN at 500 eV (PAW, Γ point, dipole correction) then relaxed it for up to 12 steps, towards 0.12 eV/Å. Atoms tagged 0 stayed where the potentials put them, and those tagged 2 moved as one body. The undoped stacks' and crystalline oxides' values were calculated beforehand in the DFT code, with the same PAW files. A threshold shift is the vacuum step of a blank, which is the same stack with a layer of HfO₂, less this stack's.", "check_against_measurements": "This method missed its check: for six elements, differences between mean shifts were 0.32 V off, where 0.25 was allowed and predicting no change gives 0.44. That supports a large change's direction, and not its size. The other quantities are unchecked. No measured shift was compared for Ca. Measured with Sr alone, in other stacks: the most negative of five caps of unknown dose (Kirsch et al., Applied Physics Letters, 2008), whose shifts were 0.25 to 0.6 V in size (Sivasubramani et al., VLSI Symposium 2007).", "limits": "There is no silicon channel, gate metal or fixed charge, and the layer was put at the interface by hand. The potentials have no explicit long-range electrostatics. PET-MAD's energies favour large dipoles more than r²SCAN's do, so it probably exaggerates differences between layers. The slab's free faces can set its gap. The melt's height is fixed by an assumed volume for each oxide, which the added thickness mostly repeats.", "note": "This is one small glass. Its step scatters from glass to glass by 0.6 to 1.2 V, depending on the layer, so only the mean of many is a prediction. A state's shares are as the DFT code divides it among the atoms, and another division would give other shares.", "zero_of_the_shifts": "The blank only adds HfO₂ to HfO₂, which should shift nothing, yet its vacuum step lies 0.26 ± 0.05 V from that of the stack with no layer, for an unknown cause. So the zero of these shifts is unsure by about that much, and those from the blank were mostly more negative than the measured ones.", "threshold_shift_of_all_cells_V": {"mean": -1.085, "standard_error": 0.088, "cells": 127, "mean_from_the_stack_with_no_layer": -0.816}, "r2SCAN": {"vacuum_step_hafnia_less_silica_eV": -1.196, "slab_gap_eV": 4.172, "highest_filled_state_shares": {"O": 0.94, "Si": 0.0, "Hf": 0.04, "Ca": 0.01, "Sr": 0.01}, "lowest_empty_state_shares": {"O": 0.39, "Si": 0.0, "Hf": 0.61, "Ca": 0.0, "Sr": 0.0}, "threshold_shift_V": 0.449, "largest_force_left_eV_per_angstrom": 0.205, "dopants": {"Ca": {"effective_coordination_number": 3.83, "oxygen_bond_angstrom": 2.271, "share_of_its_oxygens_on_Si": 0.38, "share_of_its_oxygens_on_Hf": 0.62}, "Sr": {"effective_coordination_number": 4.8, "oxygen_bond_angstrom": 2.506, "share_of_its_oxygens_on_Si": 0.48, "share_of_its_oxygens_on_Hf": 0.57}}, "Si_O_Si_bridges": 43, "oxygens_on_one_Si": 10, "O_O_bonds": 0}, "structure_from_the_learned_potentials": {"cell_angstrom": [10.5, 10.5, 29.0], "elements": "O Si Si O Si Si O O O O O O O O Si Si O Si O O Si O Si O O O O O O O O O Si Si Si Si O Si O O O O O O O O O Si Si Si O O Si O Si Si Si O O Si O Si O O O O O O O O Si O O O O Hf O Hf Hf O O Hf O O Hf O O O O O O O O O Hf O O O O Hf Hf O Hf Hf Hf O O Hf O Hf O O Hf Hf Hf O Hf O Hf Hf O Hf O O O O O O O O O O O O Hf O O Hf O O Hf Hf O O O O Ca Sr Sr Sr O Sr O O O Sr Ca O O Sr", "tags": "0011110101001001111010101000011110000011100111111000010001011110000010012121122121112112222211121212122112222122222112121111111221211112222112121111111111111111", "positions_angstrom": [[3.792, 8.636, 7.727], [7.759, 6.128, 5.994], [9.872, 1.186, 9.565], [5.126, 9.721, 12.305], [0.09, 8.7, 9.03], [1.371, 8.652, 11.83], [2.529, 9.743, 5.798], [4.047, 5.476, 9.97], [0.84, 8.974, 7.601], [9.649, 7.355, 9.058], [9.82, 1.981, 8.13], [0.315, 0.647, 6.11], [1.143, 8.472, 10.222], [5.934, 2.507, 5.704], [5.158, 8.145, 8.468], [6.59, 10.304, 11.757], [8.006, 3.54, 11.966], [3.126, 1.57, 9.02], [3.028, 0.712, 10.44], [5.305, 6.587, 8.086], [9.917, 6.001, 16.102], [7.894, 6.068, 7.605], [4.928, 5.562, 11.392], [7.062, 10.428, 5.658], [6.502, 2.948, 9.819], [6.581, 5.103, 5.546], [7.075, 1.338, 7.856], [5.059, 8.904, 5.42], [7.426, 7.683, 5.585], [4.924, 8.415, 10.029], [5.112, 7.004, 12.147], [6.316, 0.291, 10.212], [7.433, 4.085, 10.536], [0.003, 4.905, 6.133], [1.467, 10.311, 6.883], [2.9, 5.617, 5.927], [6.392, 8.9, 7.726], [5.436, 4.038, 6.011], [4.112, 4.605, 12.364], [0.418, 7.778, 12.743], [8.652, 1.528, 10.571], [0.161, 3.307, 5.98], [8.515, 2.015, 5.807], [6.45, 5.285, 10.942], [2.945, 8.24, 11.979], [0.654, 1.685, 10.457], [2.848, 3.107, 9.245], [8.33, 1.931, 12.136], [6.104, 1.489, 9.13], [7.073, 1.446, 6.237], [10.377, 5.223, 7.732], [4.625, 1.343, 8.435], [3.629, 8.592, 6.091], [8.694, 4.807, 9.742], [6.535, 8.962, 6.087], [9.963, 1.967, 6.51], [4.356, 5.309, 8.351], [2.279, 2.254, 12.485], [9.2, 5.596, 5.412], [1.82, 1.09, 11.485], [6.824, 1.265, 12.547], [4.49, 8.401, 11.594], [9.788, 10.085, 9.317], [1.372, 5.433, 5.459], [4.016, 4.548, 5.34], [2.956, 5.472, 7.552], [5.168, 4.098, 7.626], [2.117, 0.875, 7.956], [9.406, 1.612, 13.214], [3.246, 7.139, 5.519], [9.157, 5.873, 8.585], [7.713, 9.279, 12.207], [4.261, 7.562, 23.66], [2.627, 4.17, 17.805], [0.763, 10.377, 23.615], [6.178, 0.146, 19.574], [4.24, 9.66, 19.807], [0.763, 3.757, 22.125], [4.263, 9.008, 22.138], [0.424, 4.726, 16.14], [6.015, 5.172, 21.644], [2.639, 5.401, 19.507], [7.779, 6.502, 19.589], [6.187, 9.417, 18.036], [4.262, 3.756, 22.127], [9.496, 3.519, 18.143], [0.915, 1.792, 16.408], [6.015, 10.422, 21.654], [0.762, 5.122, 23.6], [7.76, 10.376, 23.615], [7.765, 5.123, 23.6], [2.513, 5.17, 21.644], [7.694, 3.99, 20.0], [2.242, 9.445, 17.991], [2.336, 0.19, 19.555], [7.76, 2.318, 23.656], [9.544, 9.036, 18.065], [7.76, 7.563, 23.659], [7.634, 2.076, 16.335], [6.012, 6.418, 23.23], [7.716, 7.944, 17.981], [4.26, 2.316, 23.658], [0.763, 9.01, 22.14], [1.011, 2.836, 18.038], [7.545, 2.743, 18.149], [2.513, 2.642, 21.843], [9.513, 7.896, 21.849], [7.762, 9.009, 22.139], [9.511, 10.422, 21.659], [5.942, 5.477, 19.522], [6.012, 7.895, 21.847], [2.512, 10.423, 21.656], [9.512, 6.417, 23.23], [9.511, 1.175, 23.239], [2.512, 6.418, 23.23], [0.786, 9.225, 20.042], [9.421, 5.167, 19.457], [0.762, 2.318, 23.655], [9.528, 10.363, 19.594], [6.012, 1.171, 23.237], [2.664, 6.887, 17.896], [0.837, 7.947, 18.124], [4.18, 8.856, 16.257], [2.898, 1.672, 18.354], [0.865, 4.018, 19.957], [5.668, 1.733, 18.488], [8.016, 1.172, 19.354], [9.511, 2.643, 21.845], [4.266, 10.374, 23.612], [5.865, 6.859, 17.839], [4.263, 5.122, 23.601], [4.272, 6.677, 19.802], [0.606, 6.456, 19.4], [0.525, 1.221, 19.306], [4.293, 8.216, 18.09], [9.513, 5.17, 21.643], [6.01, 2.643, 21.844], [7.761, 3.758, 22.126], [2.513, 7.896, 21.848], [4.264, 4.112, 19.955], [4.366, 3.009, 17.297], [2.512, 1.173, 23.238], [7.76, 9.238, 20.029], [0.762, 7.563, 23.659], [6.113, 4.216, 17.834], [1.302, 10.245, 12.233], [2.601, 0.248, 16.166], [4.436, 2.654, 13.625], [2.559, 5.789, 15.728], [9.644, 2.819, 15.15], [7.59, 8.17, 16.014], [1.974, 4.229, 10.959], [4.461, 4.276, 15.674], [9.029, 6.158, 17.511], [8.892, 5.887, 14.862], [6.526, 5.746, 15.756], [8.923, 8.013, 13.642], [4.348, 1.569, 15.885], [0.425, 7.325, 16.204], [6.241, 10.338, 15.775]]}, "structure_after_r2SCAN": {"cell_angstrom": [10.5, 10.5, 29.0], "elements": "O Si Si O Si Si O O O O O O O O Si Si O Si O O Si O Si O O O O O O O O O Si Si Si Si O Si O O O O O O O O O Si Si Si O O Si O Si Si Si O O Si O Si O O O O O O O O Si O O O O Hf O Hf Hf O O Hf O O Hf O O O O O O O O O Hf O O O O Hf Hf O Hf Hf Hf O O Hf O Hf O O Hf Hf Hf O Hf O Hf Hf O Hf O O O O O O O O O O O O Hf O O Hf O O Hf Hf O O O O Ca Sr Sr Sr O Sr O O O Sr Ca O O Sr", "tags": "0011110101001001111010101000011110000011100111111000010001011110000010012121122121112112222211121212122112222122222112121111111221211112222112121111111111111111", "positions_angstrom": [[3.792, 8.636, 7.727], [7.759, 6.128, 5.994], [9.813, 1.071, 9.479], [5.153, 9.702, 12.286], [0.099, 8.692, 9.006], [1.499, 8.633, 11.707], [2.529, 9.743, 5.798], [4.13, 5.436, 9.97], [0.84, 8.974, 7.601], [9.736, 7.302, 9.116], [9.82, 1.981, 8.13], [0.315, 0.647, 6.11], [1.269, 8.699, 10.1], [5.934, 2.507, 5.704], [5.158, 8.145, 8.468], [6.575, 10.228, 11.59], [8.224, 3.355, 11.914], [3.124, 1.589, 9.013], [3.06, 0.78, 10.464], [5.305, 6.587, 8.086], [10.412, 5.958, 15.247], [7.894, 6.068, 7.605], [4.837, 5.534, 11.461], [7.062, 10.428, 5.658], [6.472, 2.936, 9.844], [6.581, 5.103, 5.546], [7.075, 1.338, 7.856], [5.059, 8.904, 5.42], [7.426, 7.683, 5.585], [4.992, 8.377, 10.035], [5.222, 6.97, 12.151], [6.208, 0.26, 10.115], [7.444, 4.001, 10.621], [0.003, 4.905, 6.133], [1.467, 10.311, 6.883], [2.9, 5.617, 5.927], [6.392, 8.9, 7.726], [5.436, 4.038, 6.011], [3.755, 4.804, 12.368], [0.535, 7.613, 12.386], [8.542, 1.43, 10.39], [0.161, 3.307, 5.98], [8.515, 2.015, 5.807], [6.342, 4.928, 11.378], [3.033, 8.127, 11.897], [0.588, 1.466, 10.4], [2.819, 3.121, 9.251], [8.389, 1.708, 11.996], [6.092, 1.502, 9.1], [7.073, 1.446, 6.237], [10.377, 5.223, 7.732], [4.625, 1.343, 8.435], [3.629, 8.592, 6.091], [8.568, 4.881, 9.78], [6.535, 8.962, 6.087], [9.963, 1.967, 6.51], [4.356, 5.309, 8.351], [2.086, 2.324, 12.405], [9.2, 5.596, 5.412], [1.781, 1.067, 11.461], [6.861, 1.152, 12.429], [4.576, 8.351, 11.595], [9.652, 9.988, 9.2], [1.372, 5.433, 5.459], [4.016, 4.548, 5.34], [2.956, 5.472, 7.552], [5.168, 4.098, 7.626], [2.117, 0.875, 7.956], [9.508, 1.151, 12.903], [3.246, 7.139, 5.519], [9.157, 5.873, 8.585], [7.689, 9.174, 11.897], [4.713, 7.552, 22.772], [3.07, 4.148, 16.961], [1.216, 10.366, 22.727], [6.634, 0.086, 18.682], [4.692, 9.61, 18.918], [1.215, 3.746, 21.237], [4.716, 8.998, 21.25], [0.956, 4.725, 15.255], [6.467, 5.161, 20.755], [3.075, 5.396, 18.619], [8.228, 6.466, 18.717], [6.623, 9.369, 17.141], [4.714, 3.745, 21.239], [9.969, 3.484, 17.254], [1.389, 1.696, 15.651], [6.467, 10.411, 20.765], [1.214, 5.112, 22.712], [8.213, 10.365, 22.726], [8.217, 5.112, 22.712], [2.965, 5.16, 20.756], [8.172, 3.952, 19.122], [2.673, 9.432, 17.068], [2.791, 0.126, 18.673], [8.212, 2.308, 22.768], [9.986, 8.993, 17.175], [8.212, 7.552, 22.771], [8.007, 2.282, 15.416], [6.464, 6.408, 22.342], [8.162, 7.894, 17.138], [4.713, 2.306, 22.77], [1.215, 8.999, 21.252], [1.491, 2.777, 17.253], [8.001, 2.73, 17.286], [2.966, 2.631, 20.955], [9.965, 7.885, 20.96], [8.215, 8.999, 21.251], [9.964, 10.412, 20.77], [6.38, 5.458, 18.654], [6.464, 7.885, 20.959], [2.964, 10.412, 20.768], [9.964, 6.406, 22.342], [9.963, 1.164, 22.351], [2.964, 6.407, 22.342], [1.24, 9.164, 19.149], [9.889, 5.13, 18.572], [1.215, 2.308, 22.767], [9.987, 10.31, 18.705], [6.464, 1.16, 22.349], [3.107, 6.858, 17.013], [1.291, 7.908, 17.235], [4.594, 8.746, 15.344], [3.357, 1.714, 17.681], [1.3, 3.996, 19.091], [6.134, 1.686, 17.637], [8.484, 1.078, 18.355], [9.964, 2.633, 20.956], [4.719, 10.364, 22.724], [6.314, 6.806, 16.963], [4.716, 5.111, 22.712], [4.712, 6.656, 18.916], [1.075, 6.428, 18.537], [0.972, 1.166, 18.48], [4.746, 8.17, 17.184], [9.966, 5.16, 20.755], [6.463, 2.632, 20.956], [8.214, 3.747, 21.238], [2.965, 7.886, 20.96], [4.719, 4.084, 19.075], [4.786, 2.935, 16.566], [2.965, 1.162, 22.35], [8.208, 9.192, 19.143], [1.215, 7.552, 22.771], [6.544, 4.179, 17.031], [1.522, 10.18, 12.298], [2.911, 0.069, 15.113], [4.595, 2.612, 13.082], [3.086, 5.756, 14.782], [10.194, 2.806, 14.4], [7.998, 8.104, 15.182], [1.812, 4.307, 10.884], [4.93, 4.143, 14.915], [9.537, 6.132, 16.669], [9.322, 5.768, 14.073], [6.998, 5.505, 14.952], [9.062, 7.978, 13.226], [4.653, 1.453, 15.163], [0.867, 7.317, 15.322], [6.606, 10.321, 14.889]]}, "run_times": ["melt and quench of 2 cells with the learned potential PET-MAD, 64 runs (160 atoms): 2,532 to 5,174 s each on 4 vCPUs (AMD EPYC, Intel Xeon).", "r²SCAN relaxation, 127 runs (160 atoms): 103 to 1,049 s each on 16 vCPUs (AMD EPYC, Intel Xeon).", "HSE06 single point, 4 runs (160 atoms): 415 to 643 s each on 16 vCPUs (AMD EPYC)."]}